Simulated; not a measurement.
{"material": "amorphous Ti₆₇La₃₃ oxide", "family": "optical oxide films and glasses", "design": {"base": "Ti", "second": "La", "second_percent": 33, "third": null, "third_percent": 0, "fourth": null, "fourth_percent": 0}, "nominal_atomic_percent": {"La": 11.64, "O": 64.73, "Ti": 23.63}, "method": "One cell of this glass, which learned potentials quenched from the melt and DFT then relaxed. One cell's values scatter about the glass's. Springs kept the hot anions from pairing. So fast a quench leaves more disorder than a real glass has, and the composition may really crystallise or unmix. VASP then calculated the cells in r²SCAN+rVV10 at one k-point, without spin. A cell counts as relaxed if no force is over 0.15 eV/Å. A learned potential proposes how the ions follow a strain or a field, and directions in which it slides are pinned. That can leave one cell's modulus a fifth too high. The moduli are Voigt's averages, an upper bound. Neighbours are counted within 1.32 times the cation's usual distance to its three nearest anions, and their means are over the cations. The mean bond length averages each kind of bond's median. The formation energy is from the elements' crystals and molecules, whose runs had their own cutoff and k-meshes, with no correction. The electrons' responses are plain r²SCAN's. The spectrum is of independent electrons on a finer mesh, with the empty bands raised by HSE06's shift. Tauc's line is fitted where α is 30,000 to 200,000 per cm, and no gap is given where it ends well below the cells' lowest transitions. The index is at 633 nm, from ε∞ in a finite field, with that spectrum's dispersion.", "check_against_measurements": {"summary": "Against measurements on dense films and bulk glasses of oxides and oxynitrides, this method's mean error, and its root-mean-square error in a change, were: density 1% low and 5% (45 cases); Young's modulus 18% low and 21% (29 cases); index 1% high and 3% (34 cases); dielectric constant κ 3% low and 37% (76 cases); Tauc gap 13% low and 23% (31 cases, and 1 with no value). Over amorphous materials of all sorts, they were 1% high and 2% for 50 bond lengths, and 1% high and 13% for 53 coordination numbers. No formation energy or thermal conductivity was compared.", "properties": {"density": {"bar": "met", "least_change_taken_as_resolved": "12%"}, "Young's modulus": {"bar": "missed, with an error in a change of 21% (23% among films), against a bar of 11% and 64% for predicting no change", "least_change_taken_as_resolved": "26%"}, "refractive index": {"bar": "missed, with an error in a change of 4.1% among films, against a bar of 3.5% and 19% for predicting no change", "least_change_taken_as_resolved": "7%"}, "dielectric constant κ": {"bar": "missed, with an error in a change of 37% (45% among films), against a bar of 15% and 90% for predicting no change", "least_change_taken_as_resolved": "57%"}, "Tauc gap": {"bar": "missed, with an error in a change of 23%, against a bar of 9% and 39% for predicting no change", "least_change_taken_as_resolved": "26%"}, "mean bond length": {"bar": "missed, with an error in a change of 2.7% among films, against a bar of 2% and 22% for predicting no change", "least_change_taken_as_resolved": "4%"}, "mean coordination number": {"bar": "missed, with an error in a change of 13% (15% among films), against a bar of 10% and 69% for predicting no change", "least_change_taken_as_resolved": "17%"}}}, "known_limit": "In the comparison with measurements, five of nine films with much La or Zr had a calculated κ of 1.6 to 1.8 times the measured one, though two of LaLuO₃ had a third too little. So a rise in κ that comes from adding either may not be real.", "atoms_in_the_cell": {"La": 12, "O": 66, "Ti": 24}, "density_g_per_cm3": 4.797, "youngs_modulus_gpa": 98.655, "mean_coordination": 6.25, "mean_bond_length_angstrom": 2.174, "formation_energy_ev_per_atom": -3.514, "static_dielectric_constant": 27.188, "refractive_index": 2.227, "tauc_gap_ev": 4.319, "bulk_modulus_gpa": 102.133, "shear_modulus_gpa": 36.839, "electronic_dielectric_constant": 4.725, "hse06_gap_between_levels_at_gamma_ev": 4.367, "failures": [], "structure_from_the_learned_potential": {"cubic_cell_side_angstrom": 11.053, "positions_angstrom": {"La": [[4.781, 6.474, 8.522], [7.401, 2.75, 9.701], [2.766, 2.85, 7.29], [4.715, 10.784, 8.552], [2.515, 8.677, 0.036], [10.32, 7.094, 9.726], [4.261, 2.779, 0.771], [1.436, 10.752, 4.608], [8.837, 0.651, 3.473], [9.89, 8.068, 5.296], [9.814, 1.391, 7.009], [5.91, 5.81, 4.573]], "O": [[6.48, 5.345, 7.06], [9.593, 2.492, 9.503], [1.163, 0.934, 8.035], [10.853, 1.351, 4.911], [2.203, 1.299, 0.719], [3.505, 1.855, 9.393], [6.878, 9.81, 3.565], [2.624, 6.798, 9.786], [3.959, 7.491, 1.785], [8.982, 5.946, 0.789], [2.882, 9.883, 6.973], [3.827, 7.146, 6.458], [0.231, 7.965, 0.643], [5.583, 1.07, 10.661], [10.181, 7.253, 2.925], [9.495, 10.669, 8.568], [10.365, 9.817, 3.822], [4.839, 8.574, 9.853], [2.097, 4.868, 6.301], [7.46, 2.233, 7.375], [2.595, 10.497, 9.633], [6.766, 1.077, 2.212], [6.465, 0.914, 4.878], [5.143, 8.165, 4.275], [0.77, 8.771, 9.074], [6.726, 9.186, 0.853], [11.034, 1.622, 2.474], [3.984, 10.575, 4.532], [2.271, 2.289, 4.879], [8.749, 8.863, 10.156], [4.808, 1.573, 7.032], [1.468, 6.206, 2.136], [9.336, 7.733, 7.594], [4.971, 3.571, 5.29], [2.116, 3.64, 2.811], [6.505, 6.602, 10.828], [7.473, 7.491, 5.426], [3.364, 5.692, 4.109], [4.263, 1.832, 3.038], [8.513, 2.779, 4.751], [6.484, 6.943, 2.378], [0.119, 0.367, 10.574], [6.87, 10.051, 9.012], [9.825, 10.31, 1.357], [0.614, 6.783, 5.893], [7.746, 4.967, 3.239], [4.866, 10.37, 1.906], [6.661, 3.998, 0.475], [2.342, 8.362, 4.728], [1.306, 3.151, 9.654], [0.223, 5.113, 10.913], [9.216, 5.475, 5.924], [10.925, 3.371, 7.417], [0.009, 4.093, 4.914], [8.107, 0.642, 10.959], [1.336, 9.965, 2.074], [8.218, 9.931, 6.255], [10.303, 4.289, 2.65], [7.077, 7.551, 8.435], [5.487, 9.39, 6.593], [0.226, 9.926, 6.448], [4.637, 4.385, 2.563], [3.12, 4.817, 0.478], [0.584, 5.493, 8.432], [8.882, 5.099, 8.771], [3.513, 4.536, 8.826]], "Ti": [[1.254, 10.038, 7.944], [8.078, 6.096, 7.452], [10.697, 3.875, 9.261], [3.882, 9.013, 5.62], [5.277, 0.328, 3.458], [6.452, 0.035, 0.79], [8.26, 9.301, 8.081], [3.18, 5.783, 2.144], [10.714, 5.748, 1.69], [7.283, 5.568, 1.215], [2.154, 5.084, 9.96], [0.668, 0.48, 1.277], [6.764, 9.133, 5.292], [3.662, 3.365, 3.882], [9.416, 10.594, 10.47], [9.129, 4.362, 4.282], [2.431, 6.58, 5.417], [10.734, 8.87, 2.135], [0.263, 5.074, 6.595], [6.643, 8.324, 10.237], [6.162, 2.229, 6.084], [1.904, 1.208, 9.835], [5.539, 8.446, 2.419], [0.744, 2.861, 3.828]]}}, "structure_relaxed_by_dft": {"cubic_cell_side_angstrom": 11.025, "positions_angstrom": {"La": [[4.746, 6.485, 8.493], [7.388, 2.709, 9.677], [2.74, 2.836, 7.254], [4.698, 10.762, 8.545], [2.531, 8.663, 0.063], [10.302, 7.064, 9.704], [4.308, 2.811, 0.749], [1.434, 10.733, 4.601], [8.812, 0.632, 3.468], [9.859, 8.059, 5.289], [9.785, 1.382, 6.982], [5.874, 5.791, 4.566]], "O": [[6.434, 5.324, 7.035], [9.584, 2.458, 9.469], [1.157, 0.942, 8.02], [10.85, 1.375, 4.906], [2.221, 1.306, 0.725], [3.514, 1.855, 9.36], [6.848, 9.772, 3.545], [2.6, 6.795, 9.767], [3.962, 7.48, 1.78], [8.95, 5.943, 0.795], [2.861, 9.873, 6.937], [3.805, 7.134, 6.434], [0.234, 7.924, 0.66], [5.591, 1.076, 10.614], [10.148, 7.229, 2.934], [9.466, 10.64, 8.551], [10.327, 9.802, 3.814], [4.818, 8.56, 9.85], [2.085, 4.861, 6.273], [7.423, 2.212, 7.35], [2.586, 10.475, 9.618], [6.753, 1.066, 2.19], [6.447, 0.906, 4.854], [5.122, 8.145, 4.275], [0.749, 8.764, 9.06], [6.737, 9.147, 0.858], [10.991, 1.617, 2.461], [3.971, 10.561, 4.508], [2.276, 2.274, 4.846], [8.721, 8.827, 10.128], [4.759, 1.534, 6.978], [1.462, 6.191, 2.147], [9.294, 7.706, 7.583], [4.95, 3.563, 5.275], [2.116, 3.637, 2.798], [6.456, 6.567, 10.815], [7.451, 7.46, 5.437], [3.357, 5.676, 4.096], [4.269, 1.836, 3.003], [8.534, 2.759, 4.715], [6.488, 6.932, 2.383], [0.12, 0.373, 10.555], [6.845, 10.014, 8.987], [9.78, 10.264, 1.363], [0.61, 6.784, 5.909], [7.716, 4.941, 3.222], [4.853, 10.33, 1.878], [6.636, 3.967, 0.461], [2.326, 8.345, 4.696], [1.314, 3.134, 9.633], [0.218, 5.086, 10.89], [9.203, 5.452, 5.918], [10.909, 3.362, 7.402], [0.024, 4.106, 4.897], [8.098, 0.631, 10.93], [1.335, 9.945, 2.077], [8.2, 9.914, 6.232], [10.288, 4.279, 2.649], [7.047, 7.506, 8.43], [5.465, 9.356, 6.588], [0.2, 9.927, 6.439], [4.645, 4.402, 2.552], [3.109, 4.81, 0.482], [0.601, 5.469, 8.421], [8.851, 5.073, 8.742], [3.517, 4.529, 8.809]], "Ti": [[1.251, 10.022, 7.924], [8.036, 6.071, 7.434], [10.672, 3.852, 9.247], [3.874, 8.994, 5.592], [5.261, 0.34, 3.44], [6.438, 0.019, 0.775], [8.25, 9.282, 8.062], [3.184, 5.776, 2.141], [10.691, 5.754, 1.691], [7.257, 5.548, 1.226], [2.15, 5.074, 9.929], [0.692, 0.492, 1.271], [6.744, 9.104, 5.283], [3.643, 3.355, 3.859], [9.409, 10.554, 10.454], [9.11, 4.362, 4.266], [2.409, 6.576, 5.392], [10.704, 8.846, 2.139], [0.255, 5.069, 6.582], [6.627, 8.28, 10.215], [6.114, 2.216, 6.069], [1.918, 1.221, 9.817], [5.547, 8.438, 2.413], [0.726, 2.857, 3.807]]}}, "run_times": ["melt and quench on the learned potential PET-MAD-S 1.6 (with VASP's single points, to correct its pressure), 6 runs (102 atoms): 7,509 to 12,259 s each on 4 vCPUs (AMD EPYC).", "r²SCAN+rVV10 relaxation in VASP, 6 runs (102 atoms): 505 to 2,739 s each on 16 vCPUs (AMD EPYC).", "r²SCAN response to a field in VASP, 4 runs (102 atoms): 2,411 to 4,303 s each on 16 vCPUs (AMD EPYC).", "r²SCAN+rVV10 force constants in VASP, 4 runs (102 atoms): 1,330 to 2,180 s each on 16 vCPUs (AMD EPYC).", "r²SCAN+rVV10 elastic constants in VASP, 6 runs (102 atoms): 1,744 to 3,005 s each on 16 vCPUs (AMD EPYC, Intel Xeon).", "HSE06 levels in VASP, 4 runs (102 atoms): 361 to 640 s each on 16 vCPUs (AMD EPYC).", "r²SCAN optical spectrum in VASP, 4 runs (102 atoms): 804 to 2,022 s each on 16 vCPUs (AMD EPYC, Intel Xeon)."]}